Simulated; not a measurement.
{"series": "Selective deposition: Ru(tmm)(CO)₃ [tricarbonyl(trimethylenemethane)ruthenium], after each inhibitor, on two surfaces. The first is bare Ru(0001), and the second is amorphous Al₂O₃ with 7.2 OH per nm²", "what_changes": "the inhibitor", "about": "These values are gathered from the members' own records, and the series may have further members that aren't given here. A pair of members is compared in the methods that have both. The methods disagree on it if two put it in opposite orders, each by more than any stated margin, and it's otherwise too close to tell if one is within that margin. Signs are counted likewise. A percentage is null where the mean size is within the margin. Agreement between methods doesn't show that they're right.", "quantities": [{"quantity": "the inhibitor's binding energy on the first clean surface less that on the second, in eV, which is negative where the first binds it more strongly", "methods_and_checks": ["Plane-wave PAW DFT, on periodic slabs. Learned potentials quenched any glass and proposed the poses and paths, and r²SCAN+rVV10 refined the lowest, so it gives the structures, bond lengths and charges. The other functionals' energies are single points on those structures, with hybrids only where the slab has a gap. A lower pose or path may exist, and only a few sorts of first reaction were searched. This method's transition states missed our check against measurements: r²SCAN+rVV10 put 18 of 19, mostly of small molecules on silicon and metals, lower against the gas than experiments do, and was off by 0.38 eV on average (76% of their mean size, or 3.7 decades in a rate at 250 °C), and rev-vdW-DF2 by 0.30 eV (59%). A second check judged r²SCAN+rVV10's mean errors by pass marks that we fixed beforehand. Its measurements are mostly of small molecules, and its desorptions mostly of weakly bound ones, near 200 K. The 55 free-energy barriers to desorption from metals were 22% off, mostly too high, which passes, but is no better than guessing one value for all (rev-vdW-DF2 was 30% off, mostly too low, and misses). Without Au and Ag r²SCAN+rVV10's error is 32%, which would miss. The 31 on bare oxides and graphite were 18% off, which passes (rev-vdW-DF2 was 29% off, and misses). The 20 prefactors of desorption were 1.5 decades off, mostly too high, which only just passes, but is no better than guessing one value for all. The 16 free-energy barriers to a first reaction on metals were 26% off, mostly too low, which misses (rev-vdW-DF2 was 26% off, mostly too low, and misses). The 14 free-energy barriers to a layer's decomposition on metals were 51% off, mostly too high, which misses, and is no better than guessing one value for all (rev-vdW-DF2 was 50% off, and misses). The worst was four times too high, in a perfect layer that left its fragments no free site, and 3 more layers gave no value. The 10 chances that a precursor reacts at a collision were 4.2 decades off, too high in 8, which misses, and is no better than guessing one value for all (rev-vdW-DF2 was 4.0 decades off, too high in 8, and misses). About half of those references are our estimates from the dose that saturates a face, whereas the calculation is for its best site. The 12 chances that H₂ or CH₄ reacts at a collision with a metal were 1.6 decades off, too high in 12, which passes (rev-vdW-DF2 was 1.0 decades off, too high in 10, and passes). The 43 full layers' densities were 27% off, which misses. On metals the outcome was right for 42 of 43 molecules that react on heating, and 18 of 27 that leave whole, which misses. Another 5 of its slowest cases hadn't ended. No rate was checked for a precursor of Mo, Ru or Hf, on a native oxide, or for any precursor on a layer. These are calculated steps on ideal slabs, and no forecast of whether or where a film grows, even where the methods agree. A rule that we built on such steps called 22 of 50 published cases of selective deposition rightly (44%), where always saying “no selectivity” gets 25."], "members": [{"member": "AcOH [acetic acid]", "note": "Its binding on Al₂O₃ has these doubts. One of the face's protons moved to, or well towards, another atom under the bound molecule. The binding includes that, and no barrier to it was searched for.", "r²SCAN+rVV10": 0.39, "rev-vdW-DF2": 0.4, "optB88-vdW": 0.47}, {"member": "BuPO₃H₂ [butylphosphonic acid]", "r²SCAN+rVV10": 0.83, "rev-vdW-DF2": 0.94, "optB88-vdW": 1.04}, {"member": "EtOH [ethanol]", "r²SCAN+rVV10": 0.17, "rev-vdW-DF2": 0.22, "optB88-vdW": 0.32}, {"member": "Hacac [acetylacetone (enol)]", "r²SCAN+rVV10": -0.73, "rev-vdW-DF2": -0.39, "optB88-vdW": 0.0}, {"member": "SiMe₂(NMe₂)₂ [bis(dimethylamino)dimethylsilane]", "r²SCAN+rVV10": -0.67, "rev-vdW-DF2": -0.36, "optB88-vdW": -0.09}, {"member": "SiMe₃(NMe₂) [(dimethylamino)trimethylsilane]", "r²SCAN+rVV10": -0.27, "rev-vdW-DF2": -0.06, "optB88-vdW": 0.12}, {"member": "aniline", "r²SCAN+rVV10": -2.03, "rev-vdW-DF2": -1.7, "optB88-vdW": -1.22}, {"member": "butanal", "note": "Its binding on Al₂O₃ has these doubts. One of the face's protons moved to, or well towards, another atom under the bound molecule. The binding includes that, and no barrier to it was searched for.", "r²SCAN+rVV10": -0.46, "rev-vdW-DF2": -0.31, "optB88-vdW": -0.09}, {"member": "hexyne [3-hexyne]", "note": "Its binding on Al₂O₃ has these doubts. One of the face's protons moved to, or well towards, another atom under the bound molecule. The binding includes that, and no barrier to it was searched for.", "r²SCAN+rVV10": -2.73, "rev-vdW-DF2": -2.5, "optB88-vdW": -2.14}, {"member": "pyridine", "note": "Its binding on Al₂O₃ has these doubts. One of the face's protons moved to, or well towards, another atom under the bound molecule. The binding includes that, and no barrier to it was searched for.", "r²SCAN+rVV10": -1.32, "rev-vdW-DF2": -1.05, "optB88-vdW": -0.66}], "agreement": {"margin": 0.05, "all methods": {"on_each_member's_sign": {"agree": 8, "disagree": 1, "too_close_to_tell": 1}, "on_each_pair's_order": {"agree": 42, "disagree": 2, "too_close_to_tell": 1}}, "rev-vdW-DF2 against r²SCAN+rVV10": {"on_each_member's_sign": {"agree": 10, "disagree": 0}, "on_each_pair's_order": {"agree": 43, "disagree": 0, "too_close_to_tell": 2}, "mean_difference": 0.201, "mean_absolute_difference_as_percent_of_the_mean_size": 20.9, "mean_absolute_difference_in_changes_between_members_as_percent_of_their_mean_size": 10.9}, "optB88-vdW against r²SCAN+rVV10": {"on_each_member's_sign": {"agree": 8, "disagree": 1, "too_close_to_tell": 1}, "on_each_pair's_order": {"agree": 42, "disagree": 2, "too_close_to_tell": 1}, "mean_difference": 0.457, "mean_absolute_difference_as_percent_of_the_mean_size": 47.6, "mean_absolute_difference_in_changes_between_members_as_percent_of_their_mean_size": 23.7}}}]}